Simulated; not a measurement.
{"formula": "Sr3HfGe2O9", "space_group": "P-3m1", "property": "Bader charges", "method": {"name": "r²SCAN, with Bader's analysis of the density", "program": "our DFT code", "known_error": "In our tests on over 100 crystals, our DFT code's and VASP's mean charges of an element differed by 0.01 e in the median, and by about 0.3 e at most, in perchlorates, where our DFT code's match a calculation with all the electrons."}, "notes": ["A Bader charge is not an oxidation state: in a salt it's usually smaller, and in an alloy it also counts how the atoms share the space.", "Our own script averages the atoms' charges, and gives any maximum of the density on a bond between two like atoms of a non-metal or metalloid to those atoms.", "The values leave out spin–orbit coupling.", "The remaining notes are on the crystal's structure and ground state.", "The gap in r²SCAN is typically 20 to 30% too narrow, by our tests."], "values": {"mean_charges_e": {"Sr": 1.62, "Hf": 2.66, "Ge": 2.56, "O": -1.41}, "mean_basin_volumes_Å3": {"Sr": 15.4, "Hf": 9.4, "Ge": 6.0, "O": 12.3}}, "structure": {"cell": {"a": 5.513, "c": 6.781}, "sites": [["Sr", "1a", 0, 0, 0], ["Sr", "2d", "1/3", "2/3", 0.3199], ["Hf", "1b", 0, 0, 0.5], ["Ge", "2d", "1/3", "2/3", 0.8369], ["O", "3e", 0.5, 0, 0], ["O", "6i", 0.1733, 0.8267, 0.6775]], "relaxed_in": "r²SCAN", "starting_structure": "a calculated one from the Alexandria database"}, "ground_state": {"method": "r²SCAN", "program": "our DFT code", "energy_above_hull_meV_per_atom": 36, "magnetic_order": "none"}, "run_times": {"this_property": ["Our DFT code, r²SCAN single point with Bader charges (15 atoms, 288 k-points): 19 s on 4 vCPUs (AMD EPYC)."]}}